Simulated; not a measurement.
{"formula": "BaZnTe2O7", "space_group": "Ama2", "property": "point defect", "of": {"defect": "Zn vacancy"}, "method": {"name": "r²SCAN supercell at one k-point, searched from several starting structures in PBEsol, corrected for its size, and set against HSE06's band edges", "program": "VASP 6.6.1, with our DFT code for the band edges and the permittivity, and pydefect 0.10.1 for the correction"}, "notes": ["Charges from +2 to −2 were calculated, in a supercell of 88 atoms whose images lie 10.2 Å apart. There, at one mean-value k-point, away from Γ, VASP relaxed 16 defect structures with PBEsol, and then, with r²SCAN, the best at each charge that the defect held. A relaxation stops, often at its first step in the second functional, once it is predicted to gain under 4 meV more in the first or 8 meV in the second, and that gain is counted. One that runs out of steps may have up to 50 meV left. The size correction (after Kumagai and Oba) uses a static permittivity of 9.3 to 19.0 by axis.", "Two or more of the vacancy's holes can bond the anions around it in many ways, and the search began from few of those. In our tests on cations' vacancies a wider one lowered some states by over 1 eV, and changed the stable charges of 25 of 38, mostly by adding a positive one low in the gap. So at the charges that hold that many holes the energy may be too high, and a stable charge or a level may be missing or wrong. Whether a charge more positive than 0 is stable isn't known, since that turns on an energy that this method can't give.", "The remaining notes are on the crystal's structure and ground state.", "The gap of an oxide of Zn, Cd, In or tetravalent Sn in r²SCAN is often half the real one."], "caution": "Some of these results are doubtful; see the notes after them.", "values": {"host_band_gap_eV": 3.57, "stable_charges": null, "transition_levels": [{"charges": "0/-1", "above_valence_band_eV": null, "below_conduction_band_eV": null}, {"charges": "-1/-2", "above_valence_band_eV": null, "below_conduction_band_eV": null}], "formation_energy_with_fermi_level_at_valence_band_top_eV": {"0": null, "-1": null, "-2": 6.65}, "formation_energy_with_fermi_level_in_mid_gap_eV": 3.08, "growth_for_these_energies": {"favours_the_defect": "most", "chemical_potentials_from_elements_at_0_K_eV": {"Zn": -2.46}, "in_equilibrium_with": ["O₂ gas at 1000 K and 1 bar", "solid BaTe₂O₆ from the Materials Project"]}, "opposite_growth": {"chemical_potentials_from_elements_at_0_K_eV": {"Zn": -1.87}, "in_equilibrium_with": ["solid Ba₃Te₄O₁₁ from the Materials Project", "solid Zn₃TeO₆ (structure by analogy)", "solid Zn₂Te₃O₈ from the Materials Project"], "adds_to_formation_energy_eV": 0.59}, "unpaired_electrons": {"-1": 1, "-2": 0}}, "structure": {"cell": {"a": 5.56, "b": 15.405, "c": 7.323}, "sites": [["Ba", "4b", 0.25, 0.2105, 0], ["Zn", "4b", 0.25, 0.1152, 0.4838], ["Te", "4b", 0.25, 0.4223, 0.7385], ["Te", "4b", 0.25, 0.4266, 0.2547], ["O", "4a", 0, 0, 0.1287], ["O", "4b", 0.25, 0.3654, 0.4985], ["O", "4b", 0.25, 0.4841, 0.9669], ["O", "8c", 0.006, 0.1443, 0.6894], ["O", "8c", 0.0061, 0.3442, 0.8092]], "relaxed_in": "r²SCAN", "starting_structure": "a measured one from the Crystallography Open Database"}, "ground_state": {"method": "r²SCAN", "program": "our DFT code", "energy_above_hull_meV_per_atom": 0, "magnetic_order": "none"}, "notes_on_the_results": {"notes": ["Aligned by the mean electrostatic potential, HSE06's valence-band top lies 0.92 eV below r²SCAN's, and its conduction-band bottom 0.29 eV above r²SCAN's, whose gap is 2.36 eV with the supercell's settings. These values leave out spin–orbit coupling, which hardly changes the ground state's gap. Unless it is said below, a deep level stays put while those edges move, so its depth changes by that edge's shift.", "The level (0/−1) isn't given: a further hole may well be held like the one before it, but this method can't show how deeply. It isn't clear whether one of its orbitals shifts with a band edge from r²SCAN to HSE06, which leaves its level (−1/−2) unsettled.", "At a charge of −1, with one unpaired electron and 72% of the atoms' spin on four O and one Zn, its 5 nearest O (at first 2.01 to 2.08 Å away) move about 0.15 Å outwards. At a charge of +1, with one unpaired electron and 88% of the atoms' spin on two O, one O atom nearby moves 1.4 Å, and then has 1 O at 1.32 Å. At a charge of +2, one O atom nearby moves 1.4 Å, and then has 1 O at 1.28 Å. At a charge of −2, its 5 nearest O (at first 2.01 to 2.08 Å away) move about 0.15 Å outwards.", "At a charge of −1 the defect can capture an electron from the conduction-band bottom, which frees 2.34 eV. Its luminescence isn't settled, since its level (−1/−2) turns on whether one of its orbitals moves with a band edge, which is in doubt, so these numbers are only for information. The atoms then move, by 1.8 amu^½ Å in mass-weighted distance, and give 0.56 eV to phonons, so the emission peaks at 1.78 eV. Of that relaxation, 0.30 eV is the correction for the cell's size, mostly for the ions' polarisation beyond it. The motion and its forces are only those within the cell. By the forces that set off that motion, the phonons' mean energy is 60 meV, and so the Huang–Rhys factor is 9.3. That makes the band 0.43 eV wide at half its height in the cold, and 0.48 eV at 300 K. The two states' parabolas cross 1.4 eV up, which is the classical barrier to capture without light. Any error in HSE06's gap passes into these energies.", "These further numbers aren't settled. By r²SCAN's own states, at +2, +1, 0, −1 and −2, (0/−1) lies 0.72 eV inside the valence band.", "These numbers aren't settled, and are only for information. The charges that came out stable are +2, +1, −1 and −2. With the Fermi level at the valence-band top, the formation energy came out at 4.87 eV at a charge of +2, 4.92 eV at +1, 5.32 eV or less at 0 and 5.41 eV at −1. A bound isn't a run's energy, but that of the next charge with a weakly bound carrier added. Counted from the valence-band top, the runs put the level (+2/+1) at 0.05 eV, the level (+1/−1) at 0.25 eV and the level (−1/−2) at 1.24 eV.", "O₂ is taken as no richer than at 1000 K and 1 bar, and all else is at 0 K. With the Fermi level less than 0.25 eV below the conduction-band bottom its energy is below zero, so it would form until it had pushed the Fermi level back.", "Only the nearest neighbours are listed, so longer bonds may be left out. HSE06 often makes so wide a gap too narrow, by a few tenths of an eV or, in the widest, by over 2 eV, so levels may lie further from one edge or both than is given, and one just inside the true gap may be missed. The edges' error also passes into the formation energies of charged states, and of those with a shallow or localised carrier."], "on_the_method": {"known_error": "This sort of defect wasn't checked systematically, but donors' levels deeper than 0.1 eV were 0.4 eV from measured ones on average, and anion vacancies' 0.6 eV; formation energies were 0.5 eV off for Schottky and Frenkel pairs, nearly all in halides, and a like calculation of neutral oxygen vacancies was 0.8 eV off."}}, "run_times": {"this_property": ["Our DFT code, r²SCAN single point (22 atoms, 36 k-points): 19 s on 4 vCPUs (AMD EPYC).", "Our DFT code, HSE06 single point with band energies (22 atoms, 36 k-points, bands at 2 k-points): 2.7 min on 16 vCPUs (AMD EPYC).", "Our DFT code, r²SCAN single point with band energies (22 atoms, 64 k-points, bands at 4 k-points): 25 s on 4 vCPUs (AMD EPYC).", "Our DFT code, r²SCAN DFPT Γ-point phonons, permittivity and Born charges with their ground state (22 atoms, 48 k-points, further k-points of its own for the field's response): 2.1 min on 16 vCPUs (AMD EPYC).", "pydefect, finite-size charge corrections, 19 runs: 2 to 4 s each on 4 vCPUs (AMD EPYC), summing to 60 s.", "Its runs, timed or not, include those on the perfect crystal, and any on an element, but not those behind its hull of competing phases."]}}